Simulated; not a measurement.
{"formula": "RbB3O5", "space_group": "P2_12_12_1", "property": "relaxed structure and formation energy", "method": {"name": "r²SCAN", "program": "dft", "known_error": "On oxides and halides in our tests, it missed measured formation enthalpies by 0.07 eV per atom and volumes by 1% on average. Its competing phases and elements may have used any of our builds. Put on one zero, their energies agreed within 0.13 meV per atom in nine of ten, but about one magnetic run in fifty ended in another state."}, "notes": ["A learned potential took the relaxation's first steps, and DFT finished it. No distortion of lower symmetry was looked for, except any that an order of spins or orbitals brings, so the crystal may be unstable against one.", "The hull is built from a list of measured and predicted phases of these elements, in the same method. Most of those were relaxed by a learned potential and then loosely by DFT, which in a few left the potential's cell as it was.", "A label such as B1 counts that element's sites, in the structure's order.", "The formation energy is relative to bcc Rb, α-rhombohedral B and O₂ molecules.", "The gap in r²SCAN is typically 20 to 30% too narrow, by our tests."], "values": {"formation_energy_eV_per_atom": -2.58, "energy_above_hull_meV_per_atom": 1, "cohesive_energy_eV_per_atom": 6.3, "band_gap_eV": 6.09, "gap_is_direct": false, "least_direct_gap_eV": 6.12, "density_g_per_cm3": 2.86, "volume_Å3_per_atom": 12.78, "magnetic_order": "none", "dimensions_of_bonding": 3, "is_polar": false, "nearest_neighbours_Å": {"B–O": 1.36, "Rb–O": 2.85}, "neighbours": {"Rb": "10 O at 2.85 to 3.51 Å [3 more O at 3.91 to 3.99 Å]", "B1 and B3": "3 O at 1.36 to 1.39 Å", "B2": "4 O (3 at 1.47 and 1 at 1.48 Å)", "O1, O4 and O5": "2 B at 1.36 to 1.48 Å (119 to 131° apart) and 2 Rb at 2.85 to 3.24 Å", "O2": "2 B at 1.36 and 1.47 Å (122° apart) and 3 Rb (1 at 3.05, 1 at 3.20 and 1 at 3.25 Å)", "O3": "2 B at 1.39 Å (120° apart) and 1 Rb at 3.51 Å"}, "shortest_distances_of_other_pairs_Å": {"Rb–B": 3.3, "Rb–Rb": 3.93}, "lowest_mixture_of_other_formulas": [{"formula": "Rb5B19O31", "space_group": "C2/c", "share_of_atoms": 0.679, "formation_energy_eV_per_atom": -2.592, "structure_is_from": "the Materials Project"}, {"formula": "Rb2B4O7", "space_group": "P-1", "share_of_atoms": 0.321, "formation_energy_eV_per_atom": -2.558, "structure_is_from": "the Materials Project"}], "energy_above_that_mixture_meV_per_atom": 1}, "measured": ["Measured at an unlisted temperature: a = 6.240 Å, b = 8.438 Å and c = 8.719 Å (Kristallografiya 43, 26, 1998; COD 1510945). The relaxed volume is 0.2% larger. In the measured cell, the relaxed fractional coordinates put every atom within 0.05 Å of its measured place.", "Measured: volume 12.75 Å³/atom (diffraction).", "Measured: volume 12.39 Å³/atom (diffraction)."], "structure": {"cell": {"a": 6.226, "b": 8.461, "c": 8.735}, "sites": [["Rb", "4a", 0.134, 0.1566, 0.3964], ["B", "4a", 0.128, 0.21, 0.7974], ["B", "4a", 0.1315, 0.4996, 0.7563], ["B", "4a", 0.2149, 0.3805, 0.0087], ["O", "4a", 0.0909, 0.061, 0.7435], ["O", "4a", 0.1292, 0.3357, 0.6997], ["O", "4a", 0.1736, 0.2298, 0.9515], ["O", "4a", 0.2175, 0.5072, 0.9131], ["O", "4a", 0.2359, 0.3946, 0.1628]], "relaxed_in": "r²SCAN", "before_relaxation": {"source": "a measured one from the Crystallography Open Database", "space_group": "P2_12_12_1", "cell": {"a": 6.24, "b": 8.438, "c": 8.719}, "sites": [["Rb", "4a", 0.1339, 0.1567, 0.3959], ["B", "4a", 0.121, 0.211, 0.797], ["B", "4a", 0.131, 0.501, 0.756], ["B", "4a", 0.215, 0.38, 0.007], ["O", "4a", 0.092, 0.059, 0.742], ["O", "4a", 0.134, 0.334, 0.7], ["O", "4a", 0.177, 0.228, 0.952], ["O", "4a", 0.22, 0.508, 0.914], ["O", "4a", 0.236, 0.394, 0.164]]}}, "notes_on_the_results": {"notes": ["Through their 3 O, B1 and B3 each share corners with 3 B (B–O–B 119 to 131°). Through its 4 O, B2 shares corners with 4 B (B–O–B 119 to 131°). That count leaves out Rb.", "Another structure of this formula, one from the Materials Project in space group P2_12_12_1 too, lies 3 meV per atom below the crystal, which counts as a tie, and its volume is about 2% smaller.", "No moments survive from a start with parallel spins.", "The band gap is indirect, from a point near k = (0, 0.26, 0) to Γ. At their nearest, the two edges' k-points lie 0.19 Å⁻¹ apart. The least direct gap lies at Γ. Here k is in the reciprocal axes of the conventional cell."]}, "run_times": {"relaxation_and_ground_state": ["The learned potential PET-MAD, first guess at the structure, which DFT may not use (36 atoms): 16 s on 4 vCPUs (AMD EPYC).", "r²SCAN single point, 2 runs (36 atoms): 31 s (24 k-points, spin-polarised) and 52 s (90 k-points) on 4 vCPUs.", "r²SCAN relaxation (36 atoms, 24 k-points, 5 steps): 23 s on 4 vCPUs (AMD EPYC 9R45).", "r²SCAN single point with band energies, 2 runs (36 atoms, 24 k-points): 20 s (bands at 11 k-points) and 59 s (bands at 58 k-points) on 4 vCPUs (Intel Xeon 6975P-C).", "Together these used 13 vCPU-minutes."]}}